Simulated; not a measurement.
{"formula": "Na2SrNpBr8", "space_group": "P2/m", "property": "magnetic ground state among collinear orders", "method": {"name": "r²SCAN+rVV10", "program": "dft", "known_error": "On compounds of Ce, Yb and the actinides in our tests, it told rightly whether a magnet has a net moment or is an antiferromagnet in 29 of 41, and gave moments to 30 of 43 that have no magnetic order."}, "notes": ["The moments are spins alone, and a site's is that within a sphere whose radius is about 0.4 of its atom's shortest bond.", "A label such as Br2 counts that element's sites, in the structure's order.", "The values with spin–orbit coupling rest on a further run, with no atom moved and the spins started along c. All the others leave it out. A small change in an actinide's spin doesn't show that the coupling matters little.", "A partly filled 5f shell has several states in r²SCAN, and a calculation can end in one that is up to 0.1 eV per atom above the lowest, with another gap and another ranking of the magnetic orders.", "The moments on neptunium are the spins alone, without the orbital moment, which opposes the spin and is usually as large or larger. The real moments on neptunium, and their order, may be quite different, or they may vanish.", "r²SCAN puts the filled 5f levels of neptunium too high and the empty ones too low, so the real gap may be much wider than r²SCAN's, as it was by 1.5 to 2 eV in our tests of three dioxides."], "caution": "Some of these results are doubtful; see the notes after them.", "structure": {"cell": {"a": 6.536, "b": 8.811, "c": 6.976, "beta": 91.8}, "sites": [["Na", "2i", 0, 0.241, 0], ["Sr", "1g", 0.5, 0, 0.5], ["Np", "1h", 0.5, 0.5, 0.5], ["Br", "2m", 0.2378, 0, 0.1547], ["Br", "2n", 0.2559, 0.5, 0.1702], ["Br", "4o", 0.2572, 0.2752, 0.6549]], "relaxed_in": "r²SCAN+rVV10", "starting_structure": "a calculated one from the Alexandria database"}, "values": {"magnetic_order": "ferromagnetic", "kind_of_order_is_decided_in_this_method": false, "net_moment_μB_per_formula_unit": 3.0, "magnetisation_T": 0.087, "site_moments_μB": {"Np": 2.96, "Br2": -0.03}, "with_spin_orbit": {"sizes_of_spin_moments_μB": {"Np": 2.83}, "net_spin_moment_μB_per_formula_unit": 2.88}, "without_it_on_the_same_k_points": {"sizes_of_spin_moments_μB": {"Np": 2.96}, "net_spin_moment_μB_per_formula_unit": 3.0}, "list_of_orders": [{"order": "spins opposed in all of the Np–Np pairs at 6.54 Å, none at 6.98 Å and all at 8.81 Å", "energy_meV_per_magnetic_atom": -0.3}, {"order": "spins opposed in all of the Np–Np pairs at 6.54 Å, none at 6.98 Å and none at 8.81 Å", "energy_meV_per_magnetic_atom": -0.3}, {"order": "spins opposed in none of the Np–Np pairs at 6.54 Å, none at 6.98 Å and all at 8.81 Å", "energy_meV_per_magnetic_atom": -0.2}, {"order": "spins opposed in all of the Np–Np pairs at 6.54 Å, all at 6.98 Å and none at 8.81 Å", "energy_meV_per_magnetic_atom": -0.1}, {"order": "parallel spins", "energy_meV_per_magnetic_atom": 0}]}, "ground_state": {"method": "r²SCAN+rVV10", "program": "dft", "energy_above_hull_meV_per_atom": 59}, "notes_on_the_results": {"notes": ["By their coarse meshes of k-points, the list's energies can be several meV off.", "The lowest orders that were compared lie within 1 meV per magnetic atom of each other, so in this method the crystal would order only below about 10 K, if at all, unless other pairs of spins couple more strongly.", "The magnetic order is undecided, since the lowest states are too close to rank with confidence. One of them has opposed spins and no net moment, and the values are for another.", "No state is clearly lower than this one, of those found from nine collinear starts. The list's distances and energies, per Np, are from rougher runs with fewer k-points, on the structure relaxed from parallel spins. With the full k-points, and relaxed only where that promised a gain, the best other state lies 0.2 meV per Np lower. That is so slight that parallel spins are shown by convention. The gap depends on the order: in r²SCAN+rVV10 and on the same k-points, another state, with opposed spins and no net moment, has a gap that is 0.06 eV wider. The list leaves out further states, from −0.1 up."]}}